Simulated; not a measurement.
{"formula": "Cu2MgO4", "space_group": "Cmcm", "property": "a calculation that gave no result", "of": {"calculation": "magnetocrystalline anisotropy", "settings": {"functional": "r2SCAN", "self-consistent": false}}, "method": {"name": "magnetocrystalline anisotropy, for the crystal as relaxed in r²SCAN", "program": "dft"}, "notes": ["The remaining notes are on the crystal's structure and ground state.", "r²SCAN can choose the wrong magnetic order, or give one to a crystal that really has none."], "caution": "The crystal's structure or ground state is in some doubt; see the notes after the results.", "structure": {"cell": {"a": 2.868, "b": 9.418, "c": 9.474}, "sites": [["Cu", "8f", 0, 0.3665, 0.0708], ["Mg", "4c", 0, 0.1084, 0.25], ["O", "4a", 0, 0, 0], ["O", "4c", 0, 0.46, 0.25], ["O", "8f", 0, 0.2742, 0.6141]], "relaxed_in": "r²SCAN", "starting_structure": "a calculated one from the Materials Project"}, "ground_state": {"method": "r²SCAN", "program": "dft", "energy_above_hull_meV_per_atom": 74, "magnetic_order": "antiferromagnetic"}, "notes_on_the_results": {"notes": ["The anisotropy is not settled, since the spins' response to spin–orbit coupling comes out unstable. An unstable response may be the method's fault, or the calculated collinear order may be no minimum.", "The remaining notes are on the crystal's structure and ground state.", "Another structure of this formula, one from the Materials Project in space group I4_1/a, lies 63 meV per atom below the crystal.", "Without a U, the gap in r²SCAN of a compound with moments on an open d shell can be several times too narrow."]}, "run_times": {"this_calculation": ["r²SCAN single point with force-theorem magnetic anisotropy, stopped by an error, 3 runs (28 atoms, 90 k-points, spin-polarised): 49 s to 1.8 min each on 16 vCPUs, summing to 3.6 min."]}}